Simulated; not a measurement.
{"formula": "Pb2O3", "space_group": "Pmn2_1", "property": "orbital make-up of the electronic states", "method": {"name": "r²SCAN, with Löwdin's projections of the states", "program": "our DFT code", "known_error": "In our tests on 61 crystals, our DFT code and VASP agreed within 0.05 eV on a centre and 1 point on a share nine times in ten, but another choice of orbitals often changes a share by 10 to 60% of itself, and typically moves a centre by 0.1 eV, or by 0.3 for an early metal's d and 0.7 for a metal's p."}, "notes": ["Our DFT code projects the states on free atoms' orbitals, made orthogonal by Löwdin's method, and our own script averages over energy, so counts and shares are approximate.", "A shell's centre is the mean energy of the middle 80% of its filled states, over all its element's atoms, and its marks are the means around their 10% and 90% points. Its count includes its share of the bonds, so a formally empty shell has one too.", "What a shell has below the lowest energy that is counted, as in the 2s bands of N, O and F, is left out, so its count can be short.", "Energies are from the valence-band top, and states are counted down to −12 eV, or −17 for Pb 6s. A shell may have gaps between its marks, so its centre is a mean and needn't be a level. Weight in a distant band can pull a mark far out, and the centre too.", "The shares of the highest filled and the lowest empty state are means over any states that are degenerate with them. Those within 0.3 eV can differ, since a flatter band nearby can outweigh that state.", "The rest of the states lies in shells that aren't named, such as most elements' outer s, or in no orbital, as between the atoms.", "These states are calculated without spin–orbit coupling, which would split Pb 6p."], "caution": "The crystal's structure or ground state is in some doubt; see the notes after the results.", "values": {"filled_shells": {"Pb 6s": {"electrons_per_atom": 1.4, "centre_eV": -6.48, "lower_mark_eV": -8.1, "upper_mark_eV": -0.8}, "Pb 6p": {"electrons_per_atom": 1.0, "centre_eV": -3.38, "lower_mark_eV": -5.4, "upper_mark_eV": -1.4}, "O 2p": {"electrons_per_atom": 4.9, "centre_eV": -2.43, "lower_mark_eV": -5.6, "upper_mark_eV": -0.8}}, "shares_within_0.3_eV_of_the_valence_band_top_percent": {"O 2p": 72, "Pb 6s": 21, "Pb 6p": 5, "the rest": 2}, "shares_within_0.3_eV_of_the_conduction_band_bottom_percent": {"O 2p": 48, "Pb 6s": 28, "Pb 6p": 13, "the rest": 11}, "shares_of_the_highest_filled_state_percent": {"O 2p": 72, "Pb 6s": 23, "Pb 6p": 3, "the rest": 1}, "shares_of_the_lowest_empty_state_percent": {"O 2p": 44, "Pb 6s": 29, "Pb 6p": 15, "the rest": 11}}, "structure": {"cell": {"a": 3.529, "b": 7.31, "c": 5.673}, "sites": [["Pb", "2a", 0, 0.0997, 0], ["Pb", "2a", 0, 0.386, 0.4788], ["O", "2a", 0, 0.4066, 0.0392], ["O", "2a", 0, 0.8537, 0.2573], ["O", "2a", 0, 0.8619, 0.7504]], "relaxed_in": "r²SCAN", "starting_structure": "a calculated one from the Alexandria database"}, "ground_state": {"method": "r²SCAN", "program": "our DFT code", "energy_above_hull_meV_per_atom": 93, "magnetic_order": "none"}, "notes_on_the_results": {"notes": ["The remaining notes are on the crystal's structure and ground state.", "Another structure of this formula, one from the Materials Project in space group P2_1/c, lies 85 meV per atom below the crystal.", "In r²SCAN, a gap as narrow as this crystal's is often half the real one, or less."]}, "run_times": {"this_property": ["Our DFT code, r²SCAN single point with density of states (10 atoms, 160 k-points, 1,280-point k-mesh for the density of states): 28 s on 16 vCPUs (AMD EPYC)."]}}